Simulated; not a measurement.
{"title": "Selective deposition: a molecule's loss from a full layer of Hacac [acetylacetone (enol)] on bare TiN(100), by H₂ [hydrogen]", "notation": "A star marks what is bound to the surface. Where an atom or a bond is called the face's, it may be the layer's.", "scope": "Only a few sorts of loss were searched, and “the by-product” is whatever leaves the layer. The co-reactant has to react within the layer. Any that splits elsewhere on the metal and diffuses in is left out. No other isomer of what leaves was searched.", "series": [{"series": "Selective deposition: a molecule's loss from a layer of Hacac [acetylacetone (enol)] on each surface, by H₂ [hydrogen]", "what_changes": "the surface"}, {"series": "Selective deposition: a molecule's loss from a layer of each inhibitor on bare TiN(100), by H₂ [hydrogen]", "what_changes": "the inhibitor"}, {"series": "Selective deposition: a molecule's loss from a layer of Hacac [acetylacetone (enol)] on bare TiN(100), by each co-reactant", "what_changes": "the co-reactant"}], "method": {"slab": "The slab was cut from the bulk crystal, with 4 atomic layers. The lowest 2 are held at the bulk's places. Its pattern was then repeated in a wider cell. It carries a layer of C₅H₇O₂ from Hacac, held by O–Ti bonds (Hacac → C₅H₇O₂* + ½ H₂), with 6 in the cell, or 3.4 per nm². Learned potentials proposed that packing, and it's full by our own criterion. For each sort of loss up to three molecules were tried, from the half that the potential finds better held (or the nearest pairs, for a disulfide), and the easiest is given. A weaker one may go sooner, and the last ones later. For this record DFT relaxed all but the 80 held atoms of the slab's 244 (Ti₈₀C₃₀H₄₂N₈₀O₁₂), in a periodic cell of 13.36 by 13.36 Å at 90° (1.78 nm²) that is 27.5 Å high.", "dft": "Plane-wave PAW DFT, with a cutoff of 540 eV (around which the plane waves fade out), a 2×2 mesh of k-points shifted from Γ by 0.5 and 0.5 of a step, Gaussian smearing of 0.2 eV and a dipole correction. Each gas is one molecule in a box, at the same cutoff. Structures were converged on r²SCAN+rVV10's own forces, to 0.03 eV/Å unless a doubt says otherwise, by our optimiser, in which a learned potential only chooses the next point. Each energy is then a single point with a search for lower electronic states, magnetic ones included. The values in optB88-vdW, rev-vdW-DF2 and RPBE are such single points on r²SCAN+rVV10's structures, and not those methods' own minima or saddles. RPBE has no dispersion term, so can put a state that dispersion binds, as it does a large adsorbed molecule, far too high.", "search_for_poses": "The bound state is the lowest unreacted one that the searches for reactions met, so only places near the reacting sites were tried.", "search_for_reactions": "The sorts of reaction were chosen by rule, from the molecule's groups and the face's sites. Each was searched with the potential PET-MAD (PET-MAD-S 1.6, learned from r²SCAN without spin), with D3(BJ) added, from many docked starts at a few sites of each kind, by climbing from half-made bonds and by driving them. DFT followed the likeliest paths of the likeliest sorts, going by their tops and by how firmly their products are held. A product is its own path's, and a lower one may lie at another site. A saddle has a negative curvature in DFT, and was followed down on both sides. No barrier was searched for between the gas, the bound state and a path's own start. A lower path, or another reaction altogether, may exist.", "warnings": "The optimiser's points go through the program's interface for dynamics, which can warn of a trajectory's energy whenever the search jumps to an unrelated structure. A real change of electronic state at a given structure shows against its single point, and is then listed as a doubt.", "states": "All of these are r²SCAN+rVV10's, unless a key names another method. An atom's number is its place in the cell, and a bonded neighbour is any atom within about 1.3 times the sum of the covalent radii, which at a saddle can be a mere contact. Energies count from the surface before the step, with any arriving gas far away. An imaginary wavenumber is from DFT's curvature along a direction that the optimiser's model gave, so its size is a lower limit. Atoms' moments are Hirshfeld's. Where a molecule has no bound empty level, its LUMO is a state of its box. A d band's centre is taken from 10 eV below the Fermi level to 5 eV above. The dipole is the whole cell's, and is positive where its positive end is on top. Lists of vibrations hold the other atoms still, and so can give a smaller imaginary one. Positions are those of the molecule and the atoms that hold it, with the vacuum along +z."}, "known_errors": ["This method's transition states missed our check against measurements: r²SCAN+rVV10 put 18 of 19, mostly of small molecules on silicon and metals, lower against the gas than experiments do, and was off by 0.38 eV on average (76% of their mean size, or 3.7 decades in a rate at 250 °C), and rev-vdW-DF2 by 0.30 eV (59%). A second check judged r²SCAN+rVV10's mean errors by pass marks that we fixed beforehand. Its measurements are mostly of small molecules, and its desorptions mostly of weakly bound ones, near 200 K. The 55 free-energy barriers to desorption from metals were 22% off, mostly too high, which passes, but is no better than guessing one value for all (rev-vdW-DF2 was 30% off, mostly too low, and misses). Without Au and Ag r²SCAN+rVV10's error is 32%, which would miss. The 31 on bare oxides and graphite were 18% off, which passes (rev-vdW-DF2 was 29% off, and misses). The 20 prefactors of desorption were 1.5 decades off, mostly too high, which only just passes, but is no better than guessing one value for all. The 16 free-energy barriers to a first reaction on metals were 26% off, mostly too low, which misses (rev-vdW-DF2 was 26% off, mostly too low, and misses). The 14 free-energy barriers to a layer's decomposition on metals were 51% off, mostly too high, which misses, and is no better than guessing one value for all (rev-vdW-DF2 was 50% off, and misses). The worst was four times too high, in a perfect layer that left its fragments no free site, and 3 more layers gave no value. The 10 chances that a precursor reacts at a collision were 4.2 decades off, too high in 8, which misses, and is no better than guessing one value for all (rev-vdW-DF2 was 4.0 decades off, too high in 8, and misses). About half of those references are our estimates from the dose that saturates a face, whereas the calculation is for its best site. The 12 chances that H₂ or CH₄ reacts at a collision with a metal were 1.6 decades off, too high in 12, which passes (rev-vdW-DF2 was 1.0 decades off, too high in 10, and passes). The 43 full layers' densities were 27% off, which misses. On metals the outcome was right for 42 of 43 molecules that react on heating, and 18 of 27 that leave whole, which misses. Another 5 of its slowest cases hadn't ended. No rate was checked for a precursor of Mo, Ru or Hf, on a native oxide, or for any precursor on a layer.", "Outside the rates, energies are electronic ones, extrapolated to no smearing, with no zero-point, thermal or entropy terms and no spin–orbit coupling. They hold for this slab and coverage, and the slab's size wasn't varied for this case.", "The layer is one small, perfect patch, and its neighbours' rearranging adds noise to every energy. A molecule beside a gap, a step or an earlier loss may go much sooner. One that has made further bonds to the face or to its neighbours, which this layer leaves out, may go much later.", "These are calculated steps on ideal slabs, and no forecast of whether or where a film grows, even where the methods agree. A rule that we built on such steps called 22 of 50 published cases of selective deposition rightly (44%), where always saying “no selectivity” gets 25."], "binding": {"value": {"quantity": "adsorption energy, which is negative where it binds. With its sign turned it's the barrier to desorption, if none lies in the way of adsorption", "eV": {"r²SCAN+rVV10": -0.23, "optB88-vdW": -0.2, "rev-vdW-DF2": -0.17, "RPBE": 0.22}, "agreement": "The slab's 3 methods with dispersion agree on the sign, and span 0.06 eV, or 26% of r²SCAN+rVV10's value. RPBE, without dispersion, has the opposite sign to r²SCAN+rVV10."}, "held_by": "no bond or hydrogen bond, going by distances", "shortest_distances_Å": {"its H to the face's Ti": 2.12}, "states": {"the surface alone": {"bonded_neighbours_Å": {"Ti130": "N110 1.98, N160 2.10, N154 2.10, N153 2.12, N148 2.12"}, "bader_charges_e": {"Ti130": 1.87}, "work_function_eV": 2.56, "d_band_centres_from_the_fermi_level_eV": {"Ti130": 0.57}, "dipole_e_Å": -0.05}, "the free molecule": {"bonded_neighbours_Å": {"H245": "H246 0.74", "H246": "H245 0.74"}, "bader_charges_e": {"H245": 0.0, "H246": 0.0}, "homo_lumo_gap_eV": {"r²SCAN+rVV10": 10.91}}, "the bound molecule": {"bonded_neighbours_Å": {"Ti130": "N110 2.02, N160 2.10, N154 2.11, N148 2.12, N153 2.12, H245 2.12, H246 2.13", "H245": "H246 0.76, Ti130 2.12", "H246": "H245 0.76, Ti130 2.13"}, "bader_charges_e": {"Ti130": 1.86, "H245": -0.01, "H246": 0.01, "sum over the atoms from the gas": 0.0}, "work_function_eV": 2.55, "dipole_e_Å": -0.05}}, "vibrations": {"method": "r²SCAN+rVV10, harmonic, with imaginary wavenumbers written as negative", "moving_atoms": "H2", "zero_point_energy_less_the_reactants_eV": 0.14, "wavenumbers_per_cm": [4106, 1062, 692, 355, 277, 244]}, "positions_Å": "N110 5.34 9.35 10.22; Ti130 5.34 9.35 12.24; N148 6.02 11.36 12.32; N153 4.67 7.34 12.32; N154 7.34 8.68 12.30; N160 3.35 10.02 12.30; H245 5.12 9.60 14.34; H246 5.64 9.05 14.33"}, "reactions": [{"sort": "the group's replacement by the co-reactant", "equation": "C₅H₇O₂* + H₂ → Hacac + H*", "reacting_bonds": {"where_the_path's_search_began": "at a Ti atom bonded to five N and one O, for the first molecule that was tried", "bonds_to_form": ["H246–O223"], "bonds_to_break": ["H245–H246"], "pairs_that_the_search_drew_together": ["H245–Ti122"], "bonds_free_to_break_or_stay": ["O219–Ti125", "O223–Ti122"]}, "outcome": "One saddle was found on the path.", "values": [{"quantity": "barrier, from the bound molecule to the highest saddle", "eV": {"r²SCAN+rVV10": 1.22, "optB88-vdW": 1.38, "rev-vdW-DF2": 1.36, "RPBE": 1.43}, "agreement": "The slab's 3 methods with dispersion span 0.16 eV, or 13% of r²SCAN+rVV10's value."}, {"quantity": "energy of the highest saddle, from the reactants apart", "eV": {"r²SCAN+rVV10": 0.98, "optB88-vdW": 1.18, "rev-vdW-DF2": 1.19, "RPBE": 1.65}, "agreement": "The slab's 3 methods with dispersion agree on the sign, and span 0.21 eV, or 21% of r²SCAN+rVV10's value. RPBE, without dispersion, has the same sign as r²SCAN+rVV10."}, {"quantity": "reaction energy with all the products on the surface, from the reactants apart", "eV": {"r²SCAN+rVV10": 0.97, "optB88-vdW": 1.17, "rev-vdW-DF2": 1.17, "RPBE": 1.68}, "agreement": "The slab's 3 methods with dispersion agree on the sign, and span 0.20 eV, or 21% of r²SCAN+rVV10's value. RPBE, without dispersion, has the same sign as r²SCAN+rVV10."}, {"quantity": "reaction energy with the by-product in the gas, from the reactants apart", "eV": {"r²SCAN+rVV10": 2.23, "optB88-vdW": 2.25, "rev-vdW-DF2": 1.91, "RPBE": -0.13}, "agreement": "The slab's 3 methods with dispersion agree on the sign, and span 0.34 eV, or 15% of r²SCAN+rVV10's value. RPBE, without dispersion, has the opposite sign to r²SCAN+rVV10."}, {"quantity": "desorption energy of the by-product, which includes the surface's relaxation afterwards, with no barrier searched for", "eV": {"r²SCAN+rVV10": 1.26, "optB88-vdW": 1.08, "rev-vdW-DF2": 0.74, "RPBE": -1.8}, "agreement": "The slab's 3 methods with dispersion agree on the sign, and span 0.52 eV, or 41% of r²SCAN+rVV10's value. RPBE, without dispersion, has the opposite sign to r²SCAN+rVV10."}], "states": [{"state": "the path's start", "is": "a minimum", "energy_eV": -0.19, "lengths_Å": {"H246–O223": 2.79, "H245–H246": 0.76, "H245–Ti122": 3.81, "O219–Ti125": 1.97, "O223–Ti122": 2.0}, "other_bonds_since_the_reactants": "Ti121–H245 and Ti121–H246 formed"}, {"state": "the saddle", "is": "a saddle", "energy_eV": 0.98, "lengths_Å": {"H246–O223": 0.98, "H245–H246": 1.94, "H245–Ti122": 3.43, "O219–Ti125": 1.89, "O223–Ti122": 2.22}, "angles_deg": {"H245–H246–O223": 129, "Ti122–O223–H246": 99}, "imaginary_wavenumber_per_cm": 92, "bonded_neighbours_Å": {"Ti122": "N102 2.07, N152 2.09, N143 2.12, N151 2.13, N157 2.15, O223 2.22", "Ti125": "O219 1.89, N160 2.11, N157 2.12, N148 2.12, N143 2.14, N105 2.21", "O219": "C218 1.30, Ti125 1.89", "O223": "H246 0.98, C221 1.39, Ti122 2.22", "H245": "Ti121 1.78", "H246": "O223 0.98"}, "bader_charges_e": {"Ti122": 1.92, "Ti125": 2.02, "O219": -1.24, "O223": -1.23, "H245": -0.52, "H246": 0.63}, "moments_muB": {"cell": 0.86, "Ti122": 0.01, "Ti125": 0.11, "O219": 0.06, "O223": 0.04, "H245": 0.0, "H246": 0.01}, "work_function_eV": 2.63, "dipole_e_Å": -0.14, "other_bonds_since_the_reactants": "Ti121–H245 formed"}, {"state": "the path's end", "is": "a minimum", "energy_eV": 0.97, "lengths_Å": {"H246–O223": 0.98, "H245–H246": 2.55, "H245–Ti122": 3.54, "O219–Ti125": 1.92, "O223–Ti122": 2.27}, "bonded_neighbours_Å": {"Ti122": "N102 2.06, N152 2.09, N151 2.12, N143 2.13, N157 2.15, O223 2.27", "Ti125": "O219 1.92, N160 2.11, N148 2.11, N157 2.13, N143 2.14, N105 2.19", "O219": "C218 1.31, Ti125 1.92", "O223": "H246 0.98, C221 1.38, Ti122 2.27", "H245": "Ti121 1.75", "H246": "O223 0.98"}, "bader_charges_e": {"Ti122": 1.91, "Ti125": 2.01, "O219": -1.25, "O223": -1.22, "H245": -0.5, "H246": 0.64}, "moments_muB": {"cell": 0.83, "Ti122": 0.01, "Ti125": 0.1, "O219": 0.06, "O223": 0.05, "H245": 0.0, "H246": 0.0}, "work_function_eV": 2.63, "dipole_e_Å": -0.13, "other_bonds_since_the_reactants": "Ti121–H245 formed"}, {"state": "the surface after the step", "is": "a minimum", "lengths_Å": {"H245–Ti122": 3.5}, "bonded_neighbours_Å": {"Ti122": "N102 1.99, N152 2.11, N157 2.11, N151 2.11, N143 2.12", "Ti125": "N105 1.98, N148 2.10, N143 2.10, N157 2.11, N160 2.11", "H245": "Ti121 1.76"}, "bader_charges_e": {"Ti122": 1.85, "Ti125": 1.86, "H245": -0.52}, "work_function_eV": 2.68, "dipole_e_Å": -0.17, "other_bonds_since_the_reactants": "Ti121–H245 formed"}, {"state": "the leaving gas", "is": "a molecule of C₅H₈O₂", "lengths_Å": {"H246–O223": 1.04}, "bonded_neighbours_Å": {"O219": "C218 1.25", "O223": "H246 1.04, C221 1.31", "H246": "O223 1.04"}, "bader_charges_e": {"O219": -1.2, "O223": -1.2, "H246": 0.64}, "homo_lumo_gap_eV": {"r²SCAN+rVV10": 4.02}}], "vibrations_at_its_top": {"method": "r²SCAN+rVV10, harmonic, with imaginary wavenumbers written as negative", "moving_atoms": "C5H9O2", "zero_point_energy_less_the_reactants_eV": 0.16, "wavenumbers_per_cm": [3427, 3146, 3125, 3119, 3055, 3048, 3000, 2990, 1538, 1498, 1492, 1466, 1452, 1443, 1398, 1384, 1373, 1345, 1308, 1216, 1141, 1031, 1021, 1016, 1002, 944, 877, 807, 667, 623, 606, 549, 482, 461, 417, 373, 330, 294, 263, 254, 221, 202, 173, 162, 151, 123, 90, -128]}, "positions_Å": {"the saddle": "N102 2.67 1.33 10.25; N105 4.01 -1.34 10.27; Ti121 0.00 -0.01 12.41; Ti122 2.69 1.37 12.31; Ti125 4.00 -1.34 12.48; N143 4.69 0.68 12.33; N148 6.01 -2.00 12.32; N151 0.66 2.01 12.32; N152 3.35 3.34 12.40; N157 2.00 -0.67 12.30; N160 3.36 -3.35 12.30; C217 4.84 -2.21 16.41; C218 4.35 -1.06 15.59; O219 4.02 -1.35 14.37; C220 4.14 0.21 16.14; C221 3.41 1.25 15.61; C222 3.36 2.63 16.15; O223 2.59 1.08 14.50; H224 4.02 -2.92 16.58; H225 5.23 -1.89 17.37; H226 5.62 -2.77 15.87; H227 4.60 0.40 17.10; H228 3.60 3.36 15.36; H229 2.37 2.90 16.51; H230 4.08 2.75 16.96; H245 0.17 -0.03 14.17; H246 2.06 0.25 14.53", "the surface after the step": "N102 2.67 1.33 10.24; N105 4.01 -1.34 10.24; Ti121 0.01 0.00 12.43; Ti122 2.67 1.35 12.23; Ti125 4.01 -1.32 12.21; N143 4.67 0.67 12.40; N148 5.99 -2.00 12.36; N151 0.67 2.01 12.32; N152 3.35 3.33 12.38; N157 2.02 -0.66 12.33; N160 3.37 -3.33 12.31; H245 0.06 0.07 14.19"}}], "rates": {"about": "Rates are by transition-state theory, from each named method's energies on r²SCAN+rVV10's structures, with a value for each temperature. The spread is the range of the methods' logarithms. rev-vdW-DF2 and optB88-vdW are close kin, so their agreement shows little. Gases are ideal, with their translation, rigid rotation, symmetry number and spin. Calculated vibrations are r²SCAN+rVV10's harmonic ones, of the whole molecule and of the surface's light atoms that it engages. A small imaginary one counts as real, and any under 50 cm⁻¹ is raised to that. Every site is taken to cover 0.2 nm², to match the calculated one, to ignore its neighbours and to trap each molecule that strikes it while it's empty. Desorption follows from that by detailed balance. “At once” marks a constant over kT/h, about 10¹³ s⁻¹, where this theory fails and no spread is given. A reaction's rate is how fast an unreacted site is converted for good, if that were its only reaction. A layer's group that leaves as a molecule counts as lost only once it's in the gas. The rate includes the wait for a molecule, so it can't exceed the collisions, and methods that all reach that limit may still differ on the barrier. Tunnelling, other conformers and a weakly bound molecule's free gliding are left out, so the spread isn't the whole error. These are single steps on an ideal face, and not rates of growth.", "celsius": [150, 250, 350, 450], "gas_pressure_Pa": 10, "log10_collisions_with_a_site_per_second": [5.3, 5.2, 5.2, 5.1], "the_whole_molecule": {"vibrations": "calculated", "entropy_of_adsorption_J_per_mol_K_at_250_C_and_1_bar": -109, "desorption": {"log10_rate_constant_per_second": {"r²SCAN+rVV10": ["at once", "at once", "at once", "at once"], "rev-vdW-DF2": ["at once", "at once", "at once", "at once"], "optB88-vdW": ["at once", "at once", "at once", "at once"]}}, "log10_share_of_sites_taken_if_it_did_not_react": {"r²SCAN+rVV10": [-8.1, -8.4, -8.6, -8.7], "rev-vdW-DF2": [-8.8, -9.0, -9.1, -9.2], "optB88-vdW": [-8.5, -8.7, -8.9, -9.0], "spread": [0.7, 0.6, 0.5, 0.5]}}, "reactions": [{"equation": "C₅H₇O₂* + H₂ → Hacac + H*", "vibrations": "calculated", "over_its_transition_state_from_the_bound_molecule": {"log10_prefactor_per_second_at_250_C": 11.8, "arrhenius_activation_energy_eV_at_250_C": {"r²SCAN+rVV10": 1.21, "rev-vdW-DF2": 1.35, "optB88-vdW": 1.37}, "log10_rate_constant_per_second": {"r²SCAN+rVV10": [-2.6, 0.2, 2.0, 3.4], "rev-vdW-DF2": [-4.2, -1.2, 0.9, 2.4], "optB88-vdW": [-4.5, -1.3, 0.8, 2.3], "spread": [1.9, 1.5, 1.2, 1.1]}}, "log10_reverse_rate_constant_per_second": {"r²SCAN+rVV10": [12.7, 12.7, 12.7, 12.7], "rev-vdW-DF2": [12.7, 12.7, 12.7, 12.7], "optB88-vdW": [12.8, 12.8, 12.8, 12.7], "spread": [0.1, 0.1, 0.1, 0.0]}, "desorption_of_its_by_product": {"log10_prefactor_per_second_at_250_C": 19.5, "arrhenius_activation_energy_eV_at_250_C": {"r²SCAN+rVV10": 1.16, "optB88-vdW": 0.98}, "log10_rate_constant_per_second": {"r²SCAN+rVV10": [5.7, 8.3, 10.1, 11.4], "rev-vdW-DF2": [11.9, "at once", "at once", "at once"], "optB88-vdW": [7.8, 10.1, 11.6, 12.6], "spread": [6.2, null, null, null]}}, "log10_chance_that_a_colliding_molecule_reacts_before_it_leaves": {"r²SCAN+rVV10": [-22.9, -17.8, -14.3, -11.9], "rev-vdW-DF2": [-19.2, -15.4, -13.4, -11.9], "optB88-vdW": [-23.2, -18.0, -14.5, -12.2], "spread": [4.0, 2.6, 1.1, 0.3]}, "log10_rate_per_site_per_second": {"r²SCAN+rVV10": [-17.7, -12.6, -9.1, -6.7], "rev-vdW-DF2": [-13.9, -10.2, -8.2, -6.8], "optB88-vdW": [-17.9, -12.8, -9.3, -7.1], "spread": [4.0, 2.6, 1.1, 0.4]}}]}, "run_times": ["r²SCAN+rVV10 relaxation, with the learned potential PET-MAD choosing the steps, 5 runs (231 to 246 atoms): 217 to 2,489 s each on 16 vCPUs (AMD EPYC, Intel Xeon).", "r²SCAN+rVV10 single point, with a search for lower electronic states, 8 runs (231 to 246 atoms): 1,297 to 3,975 s each on 16 vCPUs (AMD EPYC, Intel Xeon).", "r²SCAN+rVV10 relaxation of a molecule in the DFT code, with the learned potential PET-MAD choosing the steps, 2 runs (2 to 15 atoms): 13 to 107 s each on 8 vCPUs (AMD EPYC, Intel Xeon).", "r²SCAN+rVV10 single point of a molecule in the DFT code, with a search for lower electronic states, 2 runs (2 to 15 atoms): 18 to 113 s each on 8 vCPUs (AMD EPYC, Intel Xeon).", "search for the step's paths with the learned potential PET-MAD and D3(BJ) (246 atoms): 7,518 s on 32 vCPUs (Intel Xeon).", "r²SCAN+rVV10 search for saddles and their ends in the DFT code, with the learned potential PET-MAD choosing the steps (246 atoms): 18,600 s on 16 vCPUs (Intel Xeon).", "r²SCAN+rVV10 search for saddles and their ends in the DFT code, with the learned potential PET-MAD choosing the steps (246 atoms): 7,687 s on 32 vCPUs (AMD EPYC).", "r²SCAN+rVV10 single point, with a search for lower electronic states, 3 runs (246 atoms): 531 to 581 s each on 32 vCPUs (AMD EPYC, Intel Xeon).", "anneals by molecular dynamics, and relaxations with a learned potential, and not DFT (231 atoms): 68 s on one shared H100.", "rev-vdW-DF2 single point of a molecule in the DFT code, with a search for lower electronic states, 2 runs (2 to 15 atoms): 10 to 52 s each on 8 vCPUs (AMD EPYC, Intel Xeon).", "optB88-vdW single point of a molecule in the DFT code, with a search for lower electronic states, 2 runs (2 to 15 atoms): 10 to 49 s each on 8 vCPUs (AMD EPYC, Intel Xeon).", "RPBE single point of a molecule in the DFT code, with a search for lower electronic states, 2 runs (2 to 15 atoms): 6 to 28 s each on 8 vCPUs (AMD EPYC, Intel Xeon).", "rev-vdW-DF2 single point, with a search for lower electronic states (244 atoms): 454 s on 16 vCPUs (AMD EPYC).", "optB88-vdW single point, with a search for lower electronic states (244 atoms): 893 s on 16 vCPUs (Intel Xeon).", "RPBE single point, with a search for lower electronic states (244 atoms): 606 s on 16 vCPUs (AMD EPYC).", "rev-vdW-DF2 single points on 4 structures in the DFT code, with a search for lower electronic states (246 atoms): 2,415 s on 32 vCPUs (Intel Xeon).", "optB88-vdW single points on 4 structures in the DFT code, with a search for lower electronic states (246 atoms): 2,483 s on 32 vCPUs (Intel Xeon).", "RPBE single points on 4 structures in the DFT code, with a search for lower electronic states (246 atoms): 1,102 s on 32 vCPUs (AMD EPYC).", "r²SCAN+rVV10 force constants by finite differences in the DFT code, 3 runs (231 to 246 atoms): 588 to 6,800 s each on 16 vCPUs (AMD EPYC).", "r²SCAN+rVV10 force constants by finite differences in the DFT code, 2 runs (2 to 15 atoms): 25 to 796 s each on 8 vCPUs (AMD EPYC, Intel Xeon).", "r²SCAN+rVV10 force constants by finite differences in the DFT code, 4 runs (246 atoms): 5,907 to 14,108 s each on 32 vCPUs (AMD EPYC, Intel Xeon)."]}